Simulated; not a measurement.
{"reaction": "SbCl3(py) → SbCl3 + pyridine", "what": "Loss of py from trichloro(pyridine)antimony as a neutral molecule, in the gas", "ligands": {"py": "pyridine"}, "about": "Each species is calculated as one uncharged molecule in vacuum, in its lowest form found, whatever its form in a real solid, liquid or vapour. Molecules are chosen to fill series, and some have never been made.", "series": ["Loss of py from MCl3(py) as a neutral molecule, in the gas", "Loss of L from SbCl3L as a neutral molecule, in the gas"], "method": {"program": "The DFT code, in Gaussian basis sets, with all electrons and scalar relativity (X2C).", "structures": "Shapes, conformers and spins were searched with the learned potential OrbMol-v2. The lowest few of each spin were then relaxed in PBE0-D3(BJ), which also gave the harmonic vibrations. That used x2c-TZVPPall on C and H, and the energies' basis on other atoms.", "energies": "Single points on those structures, each with a search for lower electronic states, in x2c-TZVPPall (quadruple zeta from K on) with added diffuse functions, and with no counterpoise correction. Open shells are unrestricted, and so is a singlet where that lowers it. Each species has the spin that is lowest in ωB97M-V, which is the main method. ωB97M(2) is a double hybrid.", "CCSD(T)": "On restricted Hartree–Fock orbitals, in x2c-TZVPPall, plus MP2's change on going to x2c-QZVPPall with added diffuse functions. Hf to Hg instead have cc-pwCVTZ-PP and cc-pwCVQZ-PP, with core potentials. The valence is correlated, with any shells just under it, and the rest is frozen. It isn't extrapolated to a complete basis.", "thermal_terms": "An ideal gas at 1 bar, of rigid rotors with PBE0-D3(BJ)'s unscaled harmonic vibrations. The entropy of modes under about 100 cm⁻¹ is damped by Grimme's formula. Only one conformer counts, so entropies and free energies of floppy molecules are rough. All the methods share these terms, and the spin–orbit shift.", "charges_and_bond_orders": "Intrinsic charges and spin populations come from the DFT code's own form of intrinsic atomic orbitals, and bond orders are Wiberg–Mayer indices in similar orbitals.", "spin_orbit_coupling": "Its shift is that of self-consistent two-component PBE0, in a triple-zeta basis with spin–orbit core potentials on heavy atoms. A light degenerate radical has its first-order lowering instead, and a free F, Cl or Br atom has its hydride's shift plus that lowering (an atom's from the DFT code's built-in PBE atom)."}, "check_against_measurements": "This reaction counts as unchecked, as the check had too few cases like it. On 25 measured binding enthalpies of neutral ligands (mostly CO on transition metals, and amines and ethers on group 13), ωB97M-V is off by a mean of 13 kJ/mol (12%), and misses the marks that were set beforehand.", "check_of_the_search": "Of 139 random reactions that were searched again, with 2.5 times the effort and other random starts, 0 of 263 species and 2 of 32 saddles came out over 4 kJ/mol lower. The largest fall in a barrier was 41 kJ/mol (13%). The reaction enthalpies moved by a mean of 0.1 kJ/mol (0.04%). That leaves out 1 whose repeat hadn't ended.", "products_less_reactants": {"enthalpy_at_298_K_kJ_per_mol": {"ωB97M-V": 47.8, "PBE0-D3(BJ)": 50.1, "r²SCAN-D4": 48.8, "ωB97M(2)": 49.2, "CCSD(T)": 48.2}, "agreement": "The 5 values agree on its sign. They span 2 kJ/mol, or 5% of ωB97M-V's.", "its_parts_kJ_per_mol": {"ωB97M-V electronic energy": 54.1, "spin–orbit shift": -0.2, "PBE0-D3(BJ) zero-point energy": -3.6, "heating to 298 K": -2.5}, "PBE0-D3(BJ)_entropy_at_298_K_J_per_mol_K": 151, "ωB97M-V_Gibbs_energy_at_1_bar_kJ_per_mol": {"298 K": 3, "500 K": -31, "700 K": -65}, "D3(BJ)_dispersion's_part_of_PBE0's_value_kJ_per_mol": 16.0}, "the_broken_bond_in_PBE0-D3(BJ)": {"ligand": "py", "distances_Å": {"Sb–N": 2.638}, "bond_order": 0.2, "relaxed_force_constant_N_per_m": 27, "ligand's_intrinsic_charge_e": 0.13, "ligand's_Bader_charge_e": 0.08, "electronic_energy_to_part_the_unrelaxed_fragments_kJ_per_mol": 62, "their_relaxation_afterwards_kJ_per_mol": {"the rest": -5, "the ligand": -1}}, "ceilings_on_the_rate": {"method": "A rough ceiling, as no path was searched: the equilibrium constant, times the rate at which the two products would rejoin if every collision of hard spheres 5 Å across did so, and at most kT/h. A barrier to rejoining, a change of spin or the need to line up makes the real rate lower, perhaps by powers of ten. It's the forward rate alone, in the high-pressure limit, so a small molecule at a reactor's pressure can be far slower, and a surface far faster. The rates aren't checked against measurements, and an error of 10 kJ/mol changes one 8-fold at 300 °C. The methods share their entropies, whose error can be tenfold too, and isn't in the spread.", "200 °C": {"log10_of_the_rate_per_s": {"ωB97M-V": 12.6, "PBE0-D3(BJ)": 12.4, "r²SCAN-D4": 12.5, "ωB97M(2)": 12.5, "CCSD(T)": 12.6}, "spread_across_methods_in_powers_of_ten": 0.2, "in_ωB97M-V": {"set_by": "the products' parting", "ΔH_kJ_per_mol": 45, "log10_of_the_prefactor_of_exp(−ΔH/RT)_per_s": 17.6}}, "300 °C": "In every method it's at the cap that kT/h sets, 10^13.1 per s, so the energies don't limit it.", "400 °C": "In every method it's at the cap that kT/h sets, 10^13.1 per s, so the energies don't limit it."}, "species": [{"species": "SbCl3(py)", "name": "trichloro(pyridine)antimony", "formula": "C5H5Cl3NSb", "spin": "singlet", "starts_relaxed": {"by the learned potential": 32, "by DFT, until clearly higher": 4}, "in_PBE0-D3(BJ)": {"bonds_to_the_centre": [{"ligand": "Cl", "count": 2, "distances_Å": {"Sb–Cl": 2.351}, "bond_order": 0.82, "relaxed_force_constant_N_per_m": 198, "ligand's_intrinsic_charge_e": -0.39}, {"ligand": "Cl", "count": 1, "distances_Å": {"Sb–Cl": 2.389}, "bond_order": 0.76, "relaxed_force_constant_N_per_m": 169, "ligand's_intrinsic_charge_e": -0.43}, {"ligand": "py", "count": 1, "distances_Å": {"Sb–N": 2.638}, "bond_order": 0.2, "relaxed_force_constant_N_per_m": 27, "ligand's_intrinsic_charge_e": 0.13}], "angles_degrees": {"Cl–Sb–Cl": [93, 94, 98], "Cl–Sb–N": [81, 171]}, "centre's_charge_e": {"intrinsic": 1.07, "Bader": 1.64}, "dipole_moment_D": 7.97, "highest_filled_level_eV": -7.61, "orbital_gap_eV": 5.76, "zero_point_energy_kJ_per_mol": 246.8, "entropy_at_298_K_J_per_mol_K": 469, "strongest_harmonic_infrared_bands_[cm⁻¹,km/mol]": [[324, 141], [347, 69], [718, 52], [1491, 36], [1667, 39]], "atoms_Å": "Sb 0.000 0.000 0.000; Cl -0.876 -0.795 -2.032; Cl 2.079 -1.095 -0.083; Cl -1.026 -1.731 1.288; C 1.927 1.181 -2.727; C 2.579 2.042 -3.592; C 2.534 3.403 -3.334; C 1.840 3.853 -2.223; C 1.218 2.918 -1.414; N 1.261 1.614 -1.662; H 1.931 0.108 -2.883; H 3.111 1.649 -4.448; H 3.033 4.104 -3.991; H 1.778 4.906 -1.983; H 0.661 3.222 -0.533"}}, {"species": "SbCl3", "name": "antimony trichloride", "formula": "Cl3Sb", "spin": "singlet", "starts_relaxed": {"by the learned potential": 16, "by DFT, until clearly higher": 3}, "in_PBE0-D3(BJ)": {"bonds_to_the_centre": [{"ligand": "Cl", "count": 3, "distances_Å": {"Sb–Cl": 2.334}, "bond_order": 0.87, "relaxed_force_constant_N_per_m": 217, "ligand's_intrinsic_charge_e": -0.36}], "angles_degrees": {"Cl–Sb–Cl": [97]}, "centre's_charge_e": {"intrinsic": 1.07, "Bader": 1.61}, "dipole_moment_D": 2.52, "highest_filled_level_eV": -8.58, "orbital_gap_eV": 6.59, "zero_point_energy_kJ_per_mol": 8.9, "entropy_at_298_K_J_per_mol_K": 338, "strongest_harmonic_infrared_bands_[cm⁻¹,km/mol]": [[120, 2], [149, 4], [361, 160], [384, 23]], "atoms_Å": "Sb 0.000 0.000 0.000; Cl -1.268 1.504 1.255; Cl 0.190 1.301 -1.928; Cl 2.081 0.519 0.920"}}, {"species": "pyridine", "name": "pyridine", "formula": "C5H5N", "smiles": "c1ccncc1", "spin": "singlet"}], "run_times": ["search over shapes, conformers and spins, with the learned potential OrbMol-v2, 3 runs (4 to 15 atoms): 12 to 82 s each on 4 vCPUs (AMD EPYC, Intel Xeon).", "PBE0-D3(BJ) relaxations and vibrations, in the DFT code (15 atoms): 397 s on 8 vCPUs (AMD EPYC).", "single points in four functionals, with PBE0's charges and bond orders, in the DFT code (15 atoms): 174 s on 8 vCPUs (AMD EPYC).", "PBE0-D3(BJ) relaxations and vibrations, in the DFT code, 2 runs (4 to 11 atoms): 23 to 112 s each on 4 vCPUs (AMD EPYC).", "single points in four functionals, with PBE0's charges and bond orders, in the DFT code, 2 runs (4 to 11 atoms): 44 to 48 s each on 4 vCPUs (AMD EPYC).", "PBE0 single points without and with spin–orbit coupling, in the DFT code (15 atoms): 21 s on 8 vCPUs (AMD EPYC).", "CCSD(T) in a triple-zeta basis, and MP2 in a quadruple-zeta one, in the DFT code (15 atoms): 397 s on 32 vCPUs (AMD EPYC).", "PBE0 single points without and with spin–orbit coupling, in the DFT code, 2 runs (4 to 11 atoms): 5 s each on 4 vCPUs (AMD EPYC).", "CCSD(T) in a triple-zeta basis, and MP2 in a quadruple-zeta one, in the DFT code (4 atoms): 18 s on 8 vCPUs (AMD EPYC).", "CCSD(T) in a triple-zeta basis, and MP2 in a quadruple-zeta one, in the DFT code (11 atoms): 17 s on 16 vCPUs (AMD EPYC).", "PBE0-D3(BJ) single points of the two unrelaxed fragments, in the DFT code (4 atoms): 12 s on 4 vCPUs (AMD EPYC)."]}